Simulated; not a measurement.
{"material": "KTaO₃/SrZr₀.₇₅Sn₀.₂₅O₃ on PbSnO₃(001)", "family": "junctions of perovskite oxides", "design": {"substrate": "PbSnO3", "face": "001", "first": "KTaO3", "second": "SrZr0.75Sn0.25O3"}, "junction": "KTaO₃/SrZr₀.₇₅Sn₀.₂₅O₃ on PbSnO₃(001)", "structure": "perovskite", "substrate": "PbSnO₃", "face": "(001)", "method": {"program": "dft", "version": "0.2.0 for most permittivities and relaxations of superlattices", "settings": "PAW at 520 eV. Each layer is relaxed in r²SCAN as a strained bulk crystal. Its band edges are those of a dielectric-dependent hybrid, which is PBE0 with its share of exact exchange set once to the inverse of the layer's electronic permittivity in r²SCAN. r²SCAN adds the shifts from a finer k-mesh and from spin–orbit coupling. The potentials at the atoms of an r²SCAN superlattice line up the two layers, whose middles are held while the interfaces relax, and the barriers are the mean of its two interfaces'."}, "check_against_measurements": {"summary": "The barrier for holes was compared with five measured junctions (Schafranek et al., 2011; Treske et al., 2015; Baniecki et al., 2017; Kim et al., 2019; Hoffmann et al., 2026), which are too few for a verdict. Two of the five are photoemission values that their authors think 0.3 and 0.4 eV too small, and two more junctions were left out since laboratories disagree. Its mean error was 0.58 eV in a value, more than the measured values' mean size of 0.34 eV, and 0.43 eV in a change between two junctions, which beats predicting no change (0.73 eV) only through one of the five. Two barriers calculated as 1.1 eV were measured as 0.16 and 0.30 eV, and one calculated as −0.54 eV as 0.15 eV. HSE06, which hadn't been chosen beforehand, did better on the same five, with 0.37 eV in a value and 0.16 eV in a change. The barrier for electrons did worse than predicting no change, with a mean error of 1.2 eV on six junctions, whose values were derived from valence offsets and gaps, or from tunnelling fits that their authors call underestimates (Kim et al., 2017 and 2019; Cho et al., 2021). Alloys and the gaps are unchecked.", "properties": {"barrier for holes": {"bar": "missed, with too few cases, an error in a change of 0.43 eV, against a bar of 0.35 and 0.73 for predicting no change, and an error in a value of 0.58 eV, against a bar of 0.17", "least_change_taken_as_resolved": "0.75 eV"}}, "failed": {"barrier for electrons": "an error in a change of 0.83 eV, against a bar of 0.13 and 0.27 for predicting no change"}}, "warnings": "An alloy is one small ordered cell, the interfaces are undoped, and the atoms don't vibrate. Whether a layer could be grown, or would relax its strain, separate or take another structure, is untested. Each bulk layer keeps a centre of inversion, so a ferroelectric is calculated unpolarised. The superlattice's free planes can polarise. In five junctions with a titanate, barring their moves in the plane changed the r²SCAN line-up by up to 0.05 eV. Relaxed in the DFT code's r²SCAN, eleven alloys' lattice constants lay from 0.1% below to 0.8% above the interpolated ones, so an alloy's strains can be out by that much. Two B cations in equal amounts are in rock-salt order, whose gap may be far from a random alloy's. The layers share an AO plane at one interface and a BO₂ plane at the other, and the barriers are the mean of the two. Those planes leave no charge even where the cations' valences differ, so any electron gas is left out.", "definitions": "The barrier for electrons is the second layer's conduction edge less the first's, and that for holes is the first's valence edge less the second's. Of the four methods, the last is the result, and the only one that the check against measurements speaks of. The substrate only sets the lattice in the plane. Strain is positive under tension, against a lattice that in an alloy is interpolated linearly between calculated ones.", "barriers_from_the_first_layer_into_the_second_eV": {"r²SCAN": {"electrons": 1.86, "holes": 0.227}, "HSE06": {"electrons": 1.903, "holes": 0.291}, "dielectric-dependent hybrid": {"electrons": 2.024, "holes": 0.539}, "that hybrid with spin–orbit coupling": {"electrons": 2.16, "holes": 0.535}}, "calculated_alignment": "straddling (type I)", "layers": [{"material": "KTaO₃", "is_an_ordered_model_of_an_alloy": false, "strains_along_the_cell_vectors_in_the_plane_percent": [2.06, 2.06], "principal_strains_in_the_plane_percent": [2.06, 2.06], "strain_along_the_growth_percent": -0.7, "mean_bonds_A": {"Ta–O": 2.018}, "mean_B_O_B_angles_degrees": {"in the plane": 180.0, "across the plane": 179.9}, "electronic_permittivity_r2scan": 4.98, "share_of_exact_exchange": 0.201, "orbitals_of_the_edges_r2scan": {"valence": {"O 2p": 1.0}, "conduction": {"Ta 5d": 1.0}}, "gap_eV": {"r²SCAN": 2.478, "HSE06": 3.42, "dielectric-dependent hybrid": 3.739, "that hybrid with spin–orbit coupling": 3.604}, "structure_before_relaxing_A": {"symbols": ["O", "O", "O", "O", "O", "O", "O", "O", "O", "O", "O", "O", "Ta", "Ta", "Ta", "Ta", "K", "K", "K", "K"], "cell": [[5.759, 0.0, 0.0], [0.0, 5.759, 0.0], [0.0, 0.0, 7.883166]], "positions": [[1.295775, 1.583725, -0.197089], [4.175275, 1.295775, 0.197089], [1.583725, 4.463225, -0.197089], [4.463225, 4.175275, 0.197089], [0.287935, 0.0, 1.970792], [2.591565, 2.8795, 1.970792], [1.295775, 1.583725, 4.138672], [4.175275, 1.295775, 3.744494], [1.583725, 4.463225, 4.138672], [4.463225, 4.175275, 3.744494], [-0.287935, 0.0, 5.912375], [3.167435, 2.8795, 5.912375], [0.0, 0.0, 0.0], [2.8795, 2.8795, 0.0], [0.0, 0.0, 3.941583], [2.8795, 2.8795, 3.941583], [2.8795, 0.0, 1.970792], [0.0, 2.8795, 1.970792], [2.8795, 0.0, 5.912375], [0.0, 2.8795, 5.912375]]}, "structure_after_relaxing_A": {"symbols": ["O", "O", "O", "O", "O", "O", "O", "O", "O", "O", "O", "O", "Ta", "Ta", "Ta", "Ta", "K", "K", "K", "K"], "cell": [[5.759, 0.0, 0.0], [0.0, 5.759, 0.0], [0.0, 0.0, 7.923877]], "positions": [[1.439482, 1.440018, 7.923378], [4.318982, 1.439482, 0.000499], [1.440018, 4.319518, 7.923378], [4.319518, 4.318982, 0.000499], [0.000812, -0.00052, 1.980969], [2.878688, 2.87898, 1.980969], [1.439482, 1.440018, 3.962438], [4.318982, 1.439482, 3.961439], [1.440018, 4.319518, 3.962438], [4.319518, 4.318982, 3.961439], [5.758188, 0.00052, 5.942908], [2.880312, 2.88002, 5.942908], [0.0, 0.0, 0.0], [2.8795, 2.8795, 0.0], [0.0, 0.0, 3.961939], [2.8795, 2.8795, 3.961939], [2.87952, -0.001013, 1.980969], [-2e-05, 2.878487, 1.980969], [2.87948, 0.001013, 5.942908], [2e-05, 2.880513, 5.942908]]}}, {"material": "SrZr₀.₇₅Sn₀.₂₅O₃", "is_an_ordered_model_of_an_alloy": true, "strains_along_the_cell_vectors_in_the_plane_percent": [-0.54, -0.54], "principal_strains_in_the_plane_percent": [-0.54, -0.54], "strain_along_the_growth_percent": 0.35, "mean_bonds_A": {"Zr–O": 2.091, "Sn–O": 2.066}, "mean_B_O_B_angles_degrees": {"in the plane": 156.5, "across the plane": 157.7}, "electronic_permittivity_r2scan": 4.13, "share_of_exact_exchange": 0.242, "orbitals_of_the_edges_r2scan": {"valence": {"O 2p": 0.99}, "conduction": {"O 2p": 0.025, "Zr 4d": 0.972}}, "gap_eV": {"r²SCAN": 4.564, "HSE06": 5.614, "dielectric-dependent hybrid": 6.302, "that hybrid with spin–orbit coupling": 6.299}, "structure_before_relaxing_A": {"symbols": ["O", "O", "O", "O", "O", "O", "O", "O", "O", "O", "O", "O", "Zr", "Zr", "Zr", "Sn", "Sr", "Sr", "Sr", "Sr"], "cell": [[5.759, 0.0, 0.0], [0.0, 5.759, 0.0], [0.0, 0.0, 8.214417]], "positions": [[1.295775, 1.583725, -0.205368], [4.175275, 1.295775, 0.205368], [1.583725, 4.463225, -0.205368], [4.463225, 4.175275, 0.205368], [0.28794, 0.0, 2.053604], [2.59156, 2.8795, 2.053604], [1.295775, 1.583725, 4.312576], [4.175275, 1.295775, 3.90184], [1.583725, 4.463225, 4.312576], [4.463225, 4.175275, 3.90184], [-0.28794, 0.0, 6.160812], [3.16744, 2.8795, 6.160812], [0.0, 0.0, 0.0], [2.8795, 2.8795, 0.0], [0.0, 0.0, 4.107208], [2.8795, 2.8795, 4.107208], [2.8795, 0.0, 2.053604], [0.0, 2.8795, 2.053604], [2.8795, 0.0, 6.160812], [0.0, 2.8795, 6.160812]]}, "structure_after_relaxing_A": {"symbols": ["O", "O", "O", "O", "O", "O", "O", "O", "O", "O", "O", "O", "Zr", "Zr", "Zr", "Sn", "Sr", "Sr", "Sr", "Sr"], "cell": [[5.759, 0.0, 0.0], [-0.0, 5.759, 0.0], [0.003415, 0.004641, 8.216512]], "positions": [[1.199427, 1.689392, 7.920966], [4.075315, 1.196099, 0.291912], [1.6871, 4.567542, 7.924601], [4.562988, 4.07425, 0.295546], [0.396628, 0.094603, 2.057394], [2.485786, 2.965686, 2.069725], [1.273515, 1.630488, 4.41186], [4.129739, 1.271652, 3.812813], [1.632676, 4.491989, 4.4037], [4.4889, 4.133153, 3.804653], [5.365787, -0.089962, 6.159119], [3.276629, 2.797956, 6.146787], [-0.0, -0.0, 0.0], [2.8795, 2.8795, 0.0], [0.001707, 0.002321, 4.108256], [2.881207, 2.881821, 4.108256], [2.905848, -0.158968, 2.073338], [-0.031705, 2.725829, 2.069519], [2.856566, 0.163609, 6.143174], [0.03512, 3.037813, 6.146993]]}}], "superlattice": {"thicknesses_A": {"KTaO₃": 21.8, "SrZr₀.₇₅Sn₀.₂₅O₃": 26.7}, "atoms_held": [1, 3, 6, 8, 11, 14, 17, 20, 23, 26, 29, 31, 34, 36, 39, 42, 45, 48, 51, 53, 56, 59, 63, 66, 70, 73, 76, 79, 82, 85, 89, 92, 95, 98, 102, 105, 108, 111, 115, 118], "structure_before_relaxing_A": {"symbols": ["O", "O", "O", "O", "O", "O", "O", "O", "O", "O", "O", "O", "O", "O", "O", "O", "O", "O", "O", "O", "O", "O", "O", "O", "O", "O", "O", "O", "O", "O", "O", "O", "O", "Ta", "Ta", "Ta", "Ta", "Ta", "Ta", "Ta", "Ta", "Ta", "Ta", "Ta", "K", "K", "K", "K", "K", "K", "K", "K", "K", "K", "K", "O", "O", "O", "O", "O", "O", "O", "O", "O", "O", "O", "O", "O", "O", "O", "O", "O", "O", "O", "O", "O", "O", "O", "O", "O", "O", "O", "O", "O", "O", "O", "O", "O", "O", "O", "O", "O", "O", "O", "Zr", "Zr", "Zr", "Zr", "Zr", "Zr", "Zr", "Zr", "Zr", "Zr", "Sn", "Sn", "Sn", "Sr", "Sr", "Sr", "Sr", "Sr", "Sr", "Sr", "Sr", "Sr", "Sr", "Sr", "Sr", "Sr"], "cell": [[5.759, 0.0, 0.0], [0.0, 5.759, 0.0], [0.011099, 0.015083, 48.494326]], "positions": [[1.450581, 1.455101, 48.493827], [1.439482, 1.440018, 7.923378], [1.439482, 1.440018, 15.847255], [4.318982, 1.439482, 7.924376], [4.318982, 1.439482, 15.848253], [1.451117, 4.334601, 48.493827], [1.440018, 4.319518, 7.923378], [1.440018, 4.319518, 15.847255], [4.319518, 4.318982, 7.924376], [4.319518, 4.318982, 15.848253], [0.000812, 5.75848, 1.980969], [5.759812, 5.75848, 9.904846], [5.759812, 5.75848, 17.828723], [2.878688, 2.87898, 1.980969], [2.878688, 2.87898, 9.904846], [2.878688, 2.87898, 17.828723], [1.439482, 1.440018, 3.962438], [1.439482, 1.440018, 11.886315], [1.439482, 1.440018, 19.810192], [4.318982, 1.439482, 3.961439], [4.318982, 1.439482, 11.885316], [4.318982, 1.439482, 19.809193], [1.440018, 4.319518, 3.962438], [1.440018, 4.319518, 11.886315], [1.440018, 4.319518, 19.810192], [4.319518, 4.318982, 3.961439], [4.319518, 4.318982, 11.885316], [4.319518, 4.318982, 19.809193], [5.758188, 5.75952, 5.942908], [5.758188, 5.75952, 13.866785], [2.880312, 2.88002, 5.942908], [2.880312, 2.88002, 13.866785], [2.880312, 2.88002, 21.790662], [0.0, 0.0, -0.0], [5.759, 5.759, 7.923877], [5.759, 5.759, 15.847754], [2.8795, 2.8795, 7.923877], [2.8795, 2.8795, 15.847754], [5.759, 5.759, 3.961939], [5.759, 5.759, 11.885816], [5.759, 5.759, 19.809693], [2.8795, 2.8795, 3.961939], [2.8795, 2.8795, 11.885816], [2.8795, 2.8795, 19.809693], [2.87952, 5.757987, 1.980969], [2.87952, 5.757987, 9.904846], [2.87952, 5.757987, 17.828723], [5.75898, 2.878487, 1.980969], [5.75898, 2.878487, 9.904846], [5.75898, 2.878487, 17.828723], [2.87948, 5.760013, 5.942908], [2.87948, 5.760013, 13.866785], [5.75902, 2.880513, 5.942908], [5.75902, 2.880513, 13.866785], [5.75902, 2.880513, 21.790662], [1.196866, 1.685911, 23.549244], [1.200281, 1.690552, 31.765756], [1.203696, 1.695193, 39.982268], [4.076169, 1.197259, 24.136702], [4.079584, 1.2019, 32.353214], [4.082999, 1.206541, 40.569726], [4.075315, 1.196099, 0.291912], [1.684539, 4.564061, 23.552879], [1.687954, 4.568702, 31.769391], [1.691369, 4.573343, 39.985903], [4.563842, 4.07541, 24.140336], [4.567257, 4.080051, 32.356848], [4.570672, 4.084692, 40.57336], [4.562988, 4.07425, 0.295546], [0.397482, 0.095763, 25.902184], [0.400897, 0.100404, 34.118696], [0.404312, 0.105045, 42.335208], [2.48664, 2.966846, 25.914515], [2.490055, 2.971487, 34.131027], [2.49347, 2.976128, 42.347539], [1.274369, 1.631648, 28.25665], [1.277784, 1.636289, 36.473162], [1.281199, 1.64093, 44.689674], [4.130593, 1.272812, 27.657603], [4.134008, 1.277453, 35.874115], [4.137423, 1.282094, 44.090627], [1.63353, 4.493149, 28.24849], [1.636945, 4.49779, 36.465002], [1.64036, 4.502431, 44.681514], [4.489754, 4.134313, 27.649443], [4.493169, 4.138954, 35.865955], [4.496584, 4.143595, 44.082467], [5.363226, 5.665557, 21.787397], [5.366641, 5.670198, 30.003909], [5.370056, 5.674839, 38.220421], [5.373471, 5.67948, 46.436933], [3.277483, 2.799116, 29.991577], [3.280898, 2.803757, 38.208089], [3.284313, 2.808398, 46.424601], [5.759854, 5.76016, 23.84479], [5.763269, 5.764801, 32.061302], [5.766684, 5.769442, 40.277814], [2.880354, 2.88066, 23.84479], [2.883769, 2.885301, 32.061302], [2.887184, 2.889942, 40.277814], [2.8795, 2.8795, -0.0], [5.761561, 5.762481, 27.953046], [5.764976, 5.767122, 36.169558], [5.768391, 5.771763, 44.38607], [2.882061, 2.882981, 27.953046], [2.885476, 2.887622, 36.169558], [2.888891, 2.892263, 44.38607], [2.906702, 5.601192, 25.918128], [2.910117, 5.605833, 34.13464], [2.913532, 5.610474, 42.351152], [5.728149, 2.726989, 25.914309], [5.731564, 2.73163, 34.130821], [5.734979, 2.736271, 42.347333], [2.854005, 0.160128, 21.771452], [2.85742, 0.164769, 29.987964], [2.860835, 0.16941, 38.204476], [2.86425, 0.174051, 46.420988], [0.035974, 3.038973, 29.991783], [0.039389, 3.043614, 38.208295], [0.042804, 3.048255, 46.424807]]}, "structure_after_relaxing_A": {"symbols": ["O", "O", "O", "O", "O", "O", "O", "O", "O", "O", "O", "O", "O", "O", "O", "O", "O", "O", "O", "O", "O", "O", "O", "O", "O", "O", "O", "O", "O", "O", "O", "O", "O", "Ta", "Ta", "Ta", "Ta", "Ta", "Ta", "Ta", "Ta", "Ta", "Ta", "Ta", "K", "K", "K", "K", "K", "K", "K", "K", "K", "K", "K", "O", "O", "O", "O", "O", "O", "O", "O", "O", "O", "O", "O", "O", "O", "O", "O", "O", "O", "O", "O", "O", "O", "O", "O", "O", "O", "O", "O", "O", "O", "O", "O", "O", "O", "O", "O", "O", "O", "O", "Zr", "Zr", "Zr", "Zr", "Zr", "Zr", "Zr", "Zr", "Zr", "Zr", "Sn", "Sn", "Sn", "Sr", "Sr", "Sr", "Sr", "Sr", "Sr", "Sr", "Sr", "Sr", "Sr", "Sr", "Sr", "Sr"], "cell": [[5.759, 0.0, 0.0], [0.0, 5.759, 0.0], [0.011099, 0.015083, 48.494326]], "positions": [[1.390208, 1.426113, 48.219638], [1.439482, 1.440018, 7.923378], [1.414699, 1.422693, 15.837912], [4.318982, 1.439482, 7.924376], [4.296813, 1.461626, 15.855675], [1.415743, 4.392229, 48.214321], [1.440018, 4.319518, 7.923378], [1.41619, 4.340347, 15.834694], [4.319518, 4.318982, 7.924376], [4.296027, 4.302338, 15.852938], [0.088174, 5.755713, 1.958353], [5.759812, 5.75848, 9.904846], [5.751303, 5.752913, 17.822372], [2.83938, 2.878869, 2.027114], [2.878688, 2.87898, 9.904846], [2.80723, 2.88445, 17.81354], [1.452069, 1.453697, 3.990217], [1.439482, 1.440018, 11.886315], [1.452092, 1.40055, 19.871234], [4.344405, 1.415948, 3.943378], [4.318982, 1.439482, 11.885316], [4.300931, 1.455535, 19.744738], [1.451592, 4.305431, 3.991316], [1.440018, 4.319518, 11.886315], [1.449142, 4.363563, 19.878905], [4.34311, 4.345154, 3.944428], [4.319518, 4.318982, 11.885316], [4.278348, 4.337208, 19.772479], [5.762975, 5.759013, 5.941755], [5.758188, 5.75952, 13.866785], [2.911805, 2.879011, 5.955602], [2.880312, 2.88002, 13.866785], [2.975636, 2.823525, 21.730225], [-0.037036, 0.020743, -0.019388], [5.759, 5.759, 7.923877], [5.893184, 5.761373, 15.841461], [2.8795, 2.8795, 7.923877], [3.010071, 2.883107, 15.845152], [5.630291, 5.76016, 3.966607], [5.759, 5.759, 11.885816], [5.873922, 5.776366, 19.806979], [2.729972, 2.880935, 3.962982], [2.8795, 2.8795, 11.885816], [3.013309, 2.90079, 19.802811], [2.840991, 5.76825, 1.990051], [2.87952, 5.757987, 9.904846], [2.94469, 5.768381, 17.793614], [5.700604, 2.887191, 1.992811], [5.75898, 2.878487, 9.904846], [5.831983, 2.88682, 17.814726], [2.847022, 5.759877, 5.957122], [2.87948, 5.760013, 13.866785], [5.716694, 2.88022, 5.956482], [5.75902, 2.880513, 13.866785], [5.800484, 2.917275, 21.816553], [1.231967, 1.66678, 23.772616], [1.200281, 1.690552, 31.765756], [1.20191, 1.694243, 39.987854], [4.100022, 1.205064, 24.014916], [4.079584, 1.2019, 32.353214], [4.077802, 1.199121, 40.565837], [4.347037, 1.394219, -0.018329], [1.76497, 4.624287, 23.626204], [1.687954, 4.568702, 31.769391], [1.693561, 4.573859, 39.990488], [4.546007, 4.114749, 24.132027], [4.567257, 4.080051, 32.356848], [4.576587, 4.076754, 40.57012], [4.364081, 4.350635, -0.02479], [0.357094, 0.046594, 25.913906], [0.400897, 0.100404, 34.118696], [0.383883, 0.099591, 42.336002], [2.530241, 2.981755, 25.93758], [2.490055, 2.971487, 34.131027], [2.511243, 2.973054, 42.340334], [1.280404, 1.634792, 28.244785], [1.277784, 1.636289, 36.473162], [1.229707, 1.676613, 44.638224], [4.136293, 1.274071, 27.660466], [4.134008, 1.277453, 35.874115], [4.102767, 1.244243, 44.137325], [1.640651, 4.495518, 28.261673], [1.636945, 4.49779, 36.465002], [1.671128, 4.535632, 44.635151], [4.505165, 4.127158, 27.685395], [4.493169, 4.138954, 35.865955], [4.518182, 4.112033, 44.141685], [5.558195, 5.760105, 21.717275], [5.367024, 5.677287, 30.01153], [5.370056, 5.674839, 38.220421], [5.501969, 5.742276, 46.461767], [3.280504, 2.791416, 30.001296], [3.280898, 2.803757, 38.208089], [3.17844, 2.832191, 46.399417], [5.811631, 5.737428, 23.867737], [5.763269, 5.764801, 32.061302], [5.763211, 5.767534, 40.273394], [2.866221, 2.876692, 23.889481], [2.883769, 2.885301, 32.061302], [2.89046, 2.888512, 40.270777], [2.869342, 2.907238, -0.036914], [5.76311, 5.76143, 27.964377], [5.764976, 5.767122, 36.169558], [5.779791, 5.759443, 44.381823], [2.893702, 2.888901, 27.969358], [2.885476, 2.887622, 36.169558], [2.869929, 2.880563, 44.372023], [2.918089, 5.626484, 25.885796], [2.910117, 5.605833, 34.13464], [2.906669, 5.606833, 42.353985], [5.744669, 2.73777, 25.910656], [5.731564, 2.73163, 34.130821], [5.737177, 2.730479, 42.356075], [2.96396, 0.083311, 21.812662], [2.86049, 0.166252, 29.988899], [2.860835, 0.16941, 38.204476], [2.886788, 0.10064, 46.452346], [0.039062, 3.039029, 29.988646], [0.039389, 3.043614, 38.208295], [-0.010983, 2.96044, 46.46127]]}}, "run_times": ["r²SCAN relaxation of a strained layer in the DFT code, 4 runs (20 atoms): 36 to 40 s each on 16 vCPUs (AMD EPYC).", "r²SCAN bands and permittivity of a strained layer in the DFT code, 2 runs (20 atoms): 93 to 99 s each on 16 vCPUs (AMD EPYC, Intel Xeon).", "r²SCAN, HSE06, dielectric-dependent hybrid and spin–orbit levels of a strained layer in the DFT code, 2 runs (20 atoms): 94 to 230 s each on 16 vCPUs (AMD EPYC, Intel Xeon).", "r²SCAN relaxation of the superlattice (120 atoms): 246 s on 16 vCPUs (Intel Xeon)."]}